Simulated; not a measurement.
{"formula": "Ti2AgAu", "space_group": "Pmma", "property": "optical response and colour of a metal", "method": {"name": "r²SCAN", "program": "dft", "known_error": "In our tests on 21 metals, its reflectance near 633 nm missed the measured one by 4 percentage points in the median, but by 19 to 28 in copper, TiN and AuAl₂, and in an earlier test by 38 in VN."}, "notes": ["The spectrum is that of independent particles, without local fields or spin–orbit coupling. The free electrons' damping isn't calculated, but taken as 0.1 eV. The transitions between bands are smeared by 0.1 eV, and their lifetimes, which would smooth peaks and dips, are left out.", "A reflectance is a flat surface's at normal incidence, and the colour is that of its mirror reflection in daylight. They and ε are means over polarisations. The film is free-standing and has that mean ε, and the sunlight is AM1.5G. The sphere is far smaller than the wavelength, and a value for a range is a mean over photon energy. The dip is the lowest clear local minimum from 390 to 750 nm, and its place is only rough.", "r²SCAN puts the filled d bands of Ag and Au too high, so any transitions from them begin too low, in a true metal by some tenths of an eV.", "The lowest plasmon is taken as the first energy at which ε₁ rises through zero with an ε₂ under 2, or under 5 if that zero is sharp. The strongest peak of energy loss can lie far higher. Over 8 eV ε₁ often grazes zero, so the plasmon can be many eV wide, and another zero could have counted. Its energy hasn't been tested against measurement."], "values": {"unscreened_plasma_energy_of_free_electrons_eV": 3.33, "least_unscreened_plasma_energy_over_polarisations_eV": 2.54, "polarisation_of_plasmon_and_onset": "along a", "lowest_plasmon_eV": 12.17, "interband_onset_eV": null, "reflectance_percent": {"450 nm": 45, "550 nm": 62, "633 nm": 64, "650 nm": 64}, "permittivity_at_633_nm": {"ε1": -6.6, "ε2": 30}, "dip_in_reflectance": {"wavelength_nm": 460, "reflectance_percent": 45}, "interband_ε2": {"0.5 eV": 14, "0.75 eV": 23, "1 eV": 39, "1.25 eV": 29, "1.5 eV": 30, "2 eV": 28, "3 eV": 17, "5 eV": 12}, "plasmonic_quality_−ε1/ε2_at_633_nm": 0.22, "colour_CIELAB": {"L*": 82, "a*": -2, "b*": 13, "C*": 13}, "sunlight_absorbed_by_an_opaque_piece_percent": 42, "daylight_through_a_10_nm_film_percent": 21, "width_of_hyperbolic_range_eV": 0.0, "absorption_of_a_small_sphere_in_water_um2_per_um3": {"400 to 700 nm": 15, "700 to 1350 nm": 3.6}, "mean_interband_ε2_from_800_to_2500_nm": 28}, "structure": {"cell": {"a": 4.639, "b": 4.64, "c": 6.244}, "sites": [["Ti", "2e", 0.25, 0, 0.1283], ["Ti", "2f", 0.25, 0.5, 0.8655], ["Ag", "2e", 0.25, 0, 0.6272], ["Au", "2f", 0.25, 0.5, 0.3593]], "relaxed_in": "r²SCAN", "starting_structure": "a calculated one from the Open Quantum Materials Database"}, "ground_state": {"method": "r²SCAN", "program": "dft", "energy_above_hull_meV_per_atom": 48, "magnetic_order": "none"}, "notes_on_the_results": {"notes": ["The free electrons' plasma energy is 3.33 eV (4.0 along a, 3.3 along b and 2.5 along c). The plasmon is given for light polarised along a, where the crystal conducts best. That polarisation's ε₁ first rises through zero at 0.64 eV, but with an ε₂ of 20 that is too damped to count as a plasmon. The lowest zero that is sharp, or has little loss, is the plasmon at 12.17 eV.", "Up to 8 eV, the mean ε₂ of the transitions between bands has local peaks of 39 at 1.0 eV, 41 at 1.8 eV, 17 at 3.0 eV and 12 at 5.0 eV. For light polarised along a, the ε₂ of the transitions between bands is already over 1 at 0.3 eV, the lowest energy that is looked at, so no onset is given. A clear window, in which it stays under 1 just above the plasmon, is looked for only where the plasmon lies under 5 eV.", "At 633 nm, depending on the polarisation, it reflects 66% along a, 65% along b and 61% along c, a contrast of 5 points.", "Between 0.5 and 5 eV, a small sphere of it in water absorbs with its most prominent peak at 4.27 eV, where its cross-section for each volume is 51 μm² per μm³ and ε is −1.9 + 5.8i for the polarisation that absorbs most. The sphere's plasmon needs ε₁ near −3.5 and a small ε₂.", "From 4.02 eV to 4.42 eV, ε₁ is negative for one polarisation and positive for another, and that is the widest of several such stretches. But to count as hyperbolic it has to be larger in size than ε₂ in both, and no such range is 0.05 eV wide. Within that stretch it comes nearest at 4.33 eV, where ε is 1.7 + 8.6i along a, 1.4 + 9.2i along b and −1.1 + 5.5i along c."]}, "run_times": {"this_property": ["r²SCAN single point with independent-particle optics (8 atoms, 480 k-points, 240-point k-mesh for the optics, 124 bands, k·p interpolation between the k-points): 76 s on 4 vCPUs (Intel Xeon)."]}}